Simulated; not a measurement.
{"formula": "B3N3H3F3", "space_group": "R-3c", "property": "Bader charges", "method": {"name": "r²SCAN+rVV10, with Bader's analysis of the density", "program": "our DFT code", "known_error": "In our tests on over 100 crystals, our DFT code's and VASP's mean charges of an element differed by 0.01 e in the median, and by about 0.3 e at most, in perchlorates, where our DFT code's match a calculation with all the electrons."}, "notes": ["A Bader charge is not an oxidation state: in a salt it's usually smaller, and in an alloy it also counts how the atoms share the space.", "Our own script averages the atoms' charges, and gives any maximum of the density on a bond between two like atoms of a non-metal or metalloid to those atoms.", "The remaining notes are on the crystal's structure and ground state.", "In a crystal of molecules, the gap in r²SCAN+rVV10 was typically 35 to 45% narrower than by G₀W₀ in our tests."], "structure": {"cell": {"a": 11.28, "c": 6.506}, "sites": [["B", "18e", 0.1264, 0, 0.25], ["N", "18e", 0.8741, 0, 0.25], ["H", "18e", 0.7845, 0, 0.25], ["F", "18e", 0.2457, 0, 0.25]], "relaxed_in": "r²SCAN+rVV10", "starting_structure": "a calculated one from the Materials Cloud three-dimensional crystals database, as copied in the data set Massive Atomic Diversity"}, "values": {"mean_charges_e": {"B": 2.37, "N": -1.97, "H": 0.46, "F": -0.86}, "mean_basin_volumes_Å3": {"B": 1.7, "N": 17.6, "H": 3.4, "F": 16.7}}, "ground_state": {"method": "r²SCAN+rVV10", "program": "our DFT code", "energy_above_hull_meV_per_atom": 101, "magnetic_order": "none"}, "run_times": {"this_property": ["Our DFT code, r²SCAN+rVV10 single point with Bader charges (24 atoms, 6×6×6 k-mesh): 14 s on 16 vCPUs (Intel Xeon)."]}}